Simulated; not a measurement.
{"material": "amorphous Ba₂Ta₂O₇ on GaN", "family": "amorphous insulators on GaN and silicon carbide", "design": {"channel": "GaN", "host": "Ba", "guest": "Ta", "share": 0.5, "nitrogen": 0}, "what": "one periodic stack of amorphous Ba₂Ta₂O₇ and GaN(0001), with two interfaces", "formula": "Ba18Ga120Ta18H18N120O72", "method": "Quenched from the melt with the learned potential PET-MAD, and partly relaxed in r²SCAN with the channel's inner planes held. The barriers use this stack's line-up, HSE06 edges for the channel, and dielectric-dependent PBE0 edges for the vibrating glass. The channel is two mirrored halves, whose backs are capped with hydrogen and face each other across a gap.", "check_against_measurements": {"summary": "Barriers for holes were compared with 18 photoemission values from three groups, mostly of simple oxides on GaN. A change of insulator within one group's values was 0.63 eV off, against 1.03 eV for predicting no change, but among the metal oxides alone it was hardly better than predicting no change. Barriers for electrons failed the same check (1.6 eV off, no better than no change), and oxynitrides, the interface's own dipole and the other properties are unchecked.", "properties": {"barrier for holes": {"bar": "missed, with an error in a change of 0.63 eV, where 0.5 was allowed and predicting no change gives 1.03", "least_change_taken_as_resolved": "0.65 eV"}}, "failed": {"barrier for electrons": "an error in a change of 1.63 eV, against a bar of 0.50 and 1.60 for predicting no change"}}, "known_limit": "Against 12 measured cases on GaN and SiC, ten of this method's conduction edges were within about 0.8 eV, as often high as low. MgO's was about 3 eV too low, and that of an oxide of Al and Ti 1.5 eV too high. So a change in the barrier for electrons between insulators was no better than predicting none.", "caveats": ["By our own rule, a cell is partly crystallised if its cations' strongest Bragg peak is over half a perfect crystal's. Glassy ones have 0.15 to 0.4 of it, and some lie between.", "The hybrid's gaps of these glasses can miss those of real films by about 2 eV either way. Silica's is 9.9 eV against a measured 8.9 (Afanas'ev and Stesmans, 2000), and MgO's barriers on GaN are 2.3 eV for holes and 0.1 for electrons, against a measured 1.2 and 2.8 (Supardan and colleagues, 2019)."], "against_photoemission": "This very pair wasn't compared. In the check's Ta₂O₅ on GaN, the insulator's conduction edge over the channel's valence edge is 0.78 eV above one group's measured value, and the barrier for holes is 0.44 eV above one group's measured value. This design may miss by another amount.", "quench_ps": 13.8, "partly_crystallised": false, "strongest_bragg_peak_of_the_cations": 0.24, "barriers_ev": {"electrons": 2.245, "holes": 0.819}, "r2scan_gap_at_one_k_point_ev": 2.019, "largest_force_left_ev_angstrom": 0.297, "structure_from_learned_potential": {"lattice_angstrom": [[9.567, 5.524, 0.0], [-9.567, 5.524, 0.0], [0.0, 0.0, 49.014]], "sites_fractional": [["Ga", 0.9911, 0.5014, 0.575], ["Ga", 0.1589, 0.8481, 0.5723], ["Ga", 0.013, 0.9905, 0.5731], ["Ga", 0.1659, 0.3332, 0.5729], ["Ga", 0.3305, 0.668, 0.5662], ["Ga", 0.3311, 0.166, 0.5764], ["Ga", 0.4989, 0.5065, 0.5708], ["Ga", 0.6687, 0.8345, 0.5738], ["Ga", 0.5046, 0.0025, 0.5738], ["Ga", 0.6621, 0.3264, 0.5695], ["Ga", 0.8275, 0.6624, 0.5734], ["Ga", 0.8391, 0.1703, 0.5721], ["N", 0.1631, 0.6735, 0.5624], ["N", 0.3384, 0.0047, 0.561], ["N", 0.168, 0.1672, 0.5602], ["N", 0.3284, 0.5006, 0.5579], ["N", 0.5006, 0.8339, 0.5598], ["N", 0.4954, 0.3342, 0.5599], ["N", 0.6662, 0.67, 0.5595], ["N", 0.8422, 0.0003, 0.5614], ["N", 0.6691, 0.1622, 0.5582], ["N", 0.828, 0.4979, 0.5588], ["N", 0.9869, 0.82, 0.5565], ["N", 0.0028, 0.3404, 0.5604], ["Ga", 0.1637, 0.6673, 0.5197], ["Ga", 0.3349, 0.0018, 0.5204], ["Ga", 0.1672, 0.1664, 0.5202], ["Ga", 0.3325, 0.4985, 0.5183], ["Ga", 0.5021, 0.8353, 0.5191], ["Ga", 0.4984, 0.3326, 0.5198], ["Ga", 0.6679, 0.6677, 0.5196], ["Ga", 0.8354, 0.9999, 0.5205], ["Ga", 0.6672, 0.1658, 0.5189], ["Ga", 0.833, 0.5007, 0.5195], ["Ga", 0.9976, 0.8316, 0.5182], ["Ga", 0.0005, 0.3346, 0.5201], ["N", 0.0, 0.5, 0.5064], ["N", 0.1667, 0.8333, 0.5064], ["N", 0.0, 0.0, 0.5064], ["N", 0.1667, 0.3333, 0.5064], ["N", 0.3333, 0.6667, 0.5064], ["N", 0.3333, 0.1667, 0.5064], ["N", 0.5, 0.5, 0.5064], ["N", 0.6667, 0.8333, 0.5064], ["N", 0.5, 0.0, 0.5064], ["N", 0.6667, 0.3333, 0.5064], ["N", 0.8333, 0.6667, 0.5064], ["N", 0.8333, 0.1667, 0.5064], ["Ga", 0.0, 0.5, 0.4665], ["Ga", 0.1667, 0.8333, 0.4665], ["Ga", 0.0, 0.0, 0.4665], ["Ga", 0.1667, 0.3333, 0.4665], ["Ga", 0.3333, 0.6667, 0.4665], ["Ga", 0.3333, 0.1667, 0.4665], ["Ga", 0.5, 0.5, 0.4665], ["Ga", 0.6667, 0.8333, 0.4665], ["Ga", 0.5, 0.0, 0.4665], ["Ga", 0.6667, 0.3333, 0.4665], ["Ga", 0.8333, 0.6667, 0.4665], ["Ga", 0.8333, 0.1667, 0.4665], ["N", 0.1667, 0.6667, 0.4534], ["N", 0.3333, 1.0, 0.4534], ["N", 0.1667, 0.1667, 0.4534], ["N", 0.3333, 0.5, 0.4534], ["N", 0.5, 0.8333, 0.4534], ["N", 0.5, 0.3333, 0.4534], ["N", 0.6667, 0.6667, 0.4534], ["N", 0.8333, 1.0, 0.4534], ["N", 0.6667, 0.1667, 0.4534], ["N", 0.8333, 0.5, 0.4534], ["N", 0.0, 0.8333, 0.4534], ["N", 1.0, 0.3333, 0.4534], ["Ga", 0.1667, 0.6667, 0.4135], ["Ga", 0.3333, 1.0, 0.4135], ["Ga", 0.1667, 0.1667, 0.4135], ["Ga", 0.3333, 0.5, 0.4135], ["Ga", 0.5, 0.8333, 0.4135], ["Ga", 0.5, 0.3333, 0.4135], ["Ga", 0.6667, 0.6667, 0.4135], ["Ga", 0.8333, 1.0, 0.4135], ["Ga", 0.6667, 0.1667, 0.4135], ["Ga", 0.8333, 0.5, 0.4135], ["Ga", 0.0, 0.8333, 0.4135], ["Ga", 1.0, 0.3333, 0.4135], ["N", 0.0, 0.5, 0.4004], ["N", 0.1667, 0.8333, 0.4004], ["N", 0.0, 0.0, 0.4004], ["N", 0.1667, 0.3333, 0.4004], ["N", 0.3333, 0.6667, 0.4004], ["N", 0.3333, 0.1667, 0.4004], ["N", 0.5, 0.5, 0.4004], ["N", 0.6667, 0.8333, 0.4004], ["N", 0.5, 0.0, 0.4004], ["N", 0.6667, 0.3333, 0.4004], ["N", 0.8333, 0.6667, 0.4004], ["N", 0.8333, 0.1667, 0.4004], ["Ga", 0.0, 0.5, 0.3605], ["Ga", 0.1667, 0.8333, 0.3605], ["Ga", 0.0, 0.0, 0.3605], ["Ga", 0.1667, 0.3333, 0.3605], ["Ga", 0.3333, 0.6667, 0.3605], ["Ga", 0.3333, 0.1667, 0.3605], ["Ga", 0.5, 0.5, 0.3605], ["Ga", 0.6667, 0.8333, 0.3605], ["Ga", 0.5, 0.0, 0.3605], ["Ga", 0.6667, 0.3333, 0.3605], ["Ga", 0.8333, 0.6667, 0.3605], ["Ga", 0.8333, 0.1667, 0.3605], ["N", 0.1667, 0.6667, 0.3474], ["N", 0.3333, 1.0, 0.3474], ["N", 0.1667, 0.1667, 0.3474], ["N", 0.3333, 0.5, 0.3474], ["N", 0.5, 0.8333, 0.3474], ["N", 0.5, 0.3333, 0.3474], ["N", 0.6667, 0.6667, 0.3474], ["N", 0.8333, 1.0, 0.3474], ["N", 0.6667, 0.1667, 0.3474], ["N", 0.8333, 0.5, 0.3474], ["N", 0.0, 0.8333, 0.3474], ["N", 1.0, 0.3333, 0.3474], ["H", 0.3333, 1.0, 0.3266], ["H", 0.1667, 0.1667, 0.3266], ["H", 0.3333, 0.5, 0.3266], ["H", 0.5, 0.8333, 0.3266], ["H", 0.6667, 0.6667, 0.3266], ["H", 0.6667, 0.1667, 0.3266], ["H", 0.8333, 0.5, 0.3266], ["H", 0.0, 0.8333, 0.3266], ["H", 1.0, 0.3333, 0.3266], ["Ga", 0.9992, 0.4987, 0.0005], ["Ga", 0.1613, 0.826, 0.9997], ["Ga", 0.9995, 0.9977, 0.0014], ["Ga", 0.167, 0.3363, 0.002], ["Ga", 0.3323, 0.6684, 0.9993], ["Ga", 0.3369, 0.166, 0.0022], ["Ga", 0.5005, 0.5003, 0.0014], ["Ga", 0.6667, 0.8361, 0.9996], ["Ga", 0.4955, 0.9943, 0.9961], ["Ga", 0.6651, 0.3302, 0.0016], ["Ga", 0.8317, 0.6667, 0.0], ["Ga", 0.8347, 0.1675, 1.0], ["N", 0.1643, 0.6631, 0.0138], ["N", 0.3312, 0.9951, 0.0122], ["N", 0.1676, 0.1669, 0.0134], ["N", 0.3345, 0.5024, 0.0131], ["N", 0.5, 0.8346, 0.0126], ["N", 0.5006, 0.3331, 0.0143], ["N", 0.6672, 0.67, 0.013], ["N", 0.8352, 0.0016, 0.0132], ["N", 0.6623, 0.1608, 0.0118], ["N", 0.8315, 0.4999, 0.0132], ["N", 0.9978, 0.8305, 0.013], ["N", 0.9991, 0.3318, 0.0138], ["Ga", 0.1666, 0.6661, 0.053], ["Ga", 0.3337, 0.9985, 0.0525], ["Ga", 0.1668, 0.1667, 0.0533], ["Ga", 0.3338, 0.5012, 0.0531], ["Ga", 0.5, 0.834, 0.0523], ["Ga", 0.5003, 0.3336, 0.0537], ["Ga", 0.6673, 0.6679, 0.0529], ["Ga", 0.8334, 0.0002, 0.053], ["Ga", 0.6653, 0.1646, 0.0523], ["Ga", 0.8335, 0.5004, 0.053], ["Ga", 1.0, 0.8326, 0.053], ["Ga", 0.9995, 0.333, 0.0533], ["N", 0.0, 0.5, 0.066], ["N", 0.1667, 0.8333, 0.066], ["N", 0.0, 0.0, 0.066], ["N", 0.1667, 0.3333, 0.066], ["N", 0.3333, 0.6667, 0.066], ["N", 0.3333, 0.1667, 0.066], ["N", 0.5, 0.5, 0.066], ["N", 0.6667, 0.8333, 0.066], ["N", 0.5, 0.0, 0.066], ["N", 0.6667, 0.3333, 0.066], ["N", 0.8333, 0.6667, 0.066], ["N", 0.8333, 0.1667, 0.066], ["Ga", 0.0, 0.5, 0.106], ["Ga", 0.1667, 0.8333, 0.106], ["Ga", 0.0, 0.0, 0.106], ["Ga", 0.1667, 0.3333, 0.106], ["Ga", 0.3333, 0.6667, 0.106], ["Ga", 0.3333, 0.1667, 0.106], ["Ga", 0.5, 0.5, 0.106], ["Ga", 0.6667, 0.8333, 0.106], ["Ga", 0.5, 0.0, 0.106], ["Ga", 0.6667, 0.3333, 0.106], ["Ga", 0.8333, 0.6667, 0.106], ["Ga", 0.8333, 0.1667, 0.106], ["N", 0.1667, 0.6667, 0.119], ["N", 0.3333, 1.0, 0.119], ["N", 0.1667, 0.1667, 0.119], ["N", 0.3333, 0.5, 0.119], ["N", 0.5, 0.8333, 0.119], ["N", 0.5, 0.3333, 0.119], ["N", 0.6667, 0.6667, 0.119], ["N", 0.8333, 1.0, 0.119], ["N", 0.6667, 0.1667, 0.119], ["N", 0.8333, 0.5, 0.119], ["N", 0.0, 0.8333, 0.119], ["N", 1.0, 0.3333, 0.119], ["Ga", 0.1667, 0.6667, 0.159], ["Ga", 0.3333, 1.0, 0.159], ["Ga", 0.1667, 0.1667, 0.159], ["Ga", 0.3333, 0.5, 0.159], ["Ga", 0.5, 0.8333, 0.159], ["Ga", 0.5, 0.3333, 0.159], ["Ga", 0.6667, 0.6667, 0.159], ["Ga", 0.8333, 1.0, 0.159], ["Ga", 0.6667, 0.1667, 0.159], ["Ga", 0.8333, 0.5, 0.159], ["Ga", 0.0, 0.8333, 0.159], ["Ga", 1.0, 0.3333, 0.159], ["N", 0.0, 0.5, 0.172], ["N", 0.1667, 0.8333, 0.172], ["N", 0.0, 0.0, 0.172], ["N", 0.1667, 0.3333, 0.172], ["N", 0.3333, 0.6667, 0.172], ["N", 0.3333, 0.1667, 0.172], ["N", 0.5, 0.5, 0.172], ["N", 0.6667, 0.8333, 0.172], ["N", 0.5, 0.0, 0.172], ["N", 0.6667, 0.3333, 0.172], ["N", 0.8333, 0.6667, 0.172], ["N", 0.8333, 0.1667, 0.172], ["Ga", 0.0, 0.5, 0.212], ["Ga", 0.1667, 0.8333, 0.212], ["Ga", 0.0, 0.0, 0.212], ["Ga", 0.1667, 0.3333, 0.212], ["Ga", 0.3333, 0.6667, 0.212], ["Ga", 0.3333, 0.1667, 0.212], ["Ga", 0.5, 0.5, 0.212], ["Ga", 0.6667, 0.8333, 0.212], ["Ga", 0.5, 0.0, 0.212], ["Ga", 0.6667, 0.3333, 0.212], ["Ga", 0.8333, 0.6667, 0.212], ["Ga", 0.8333, 0.1667, 0.212], ["N", 0.1667, 0.6667, 0.225], ["N", 0.3333, 1.0, 0.225], ["N", 0.1667, 0.1667, 0.225], ["N", 0.3333, 0.5, 0.225], ["N", 0.5, 0.8333, 0.225], ["N", 0.5, 0.3333, 0.225], ["N", 0.6667, 0.6667, 0.225], ["N", 0.8333, 1.0, 0.225], ["N", 0.6667, 0.1667, 0.225], ["N", 0.8333, 0.5, 0.225], ["N", 0.0, 0.8333, 0.225], ["N", 1.0, 0.3333, 0.225], ["H", 0.3333, 1.0, 0.2458], ["H", 0.1667, 0.1667, 0.2458], ["H", 0.3333, 0.5, 0.2458], ["H", 0.5, 0.8333, 0.2458], ["H", 0.6667, 0.6667, 0.2458], ["H", 0.6667, 0.1667, 0.2458], ["H", 0.8333, 0.5, 0.2458], ["H", 0.0, 0.8333, 0.2458], ["H", 1.0, 0.3333, 0.2458], ["O", 0.5868, 0.3623, 0.7681], ["O", 0.0824, 0.4041, 0.8434], ["Ba", 0.2288, 0.3638, 0.7226], ["Ba", 0.0444, 0.3945, 0.6494], ["O", 0.2064, 0.5855, 0.7074], ["Ba", 0.045, 0.1856, 0.8721], ["O", 0.4701, 0.9762, 0.9577], ["Ta", 0.4295, 0.8676, 0.779], ["O", 0.4097, 0.4876, 0.8714], ["O", 0.5939, 0.8911, 0.9084], ["O", 0.3929, 0.9371, 0.8104], ["Ta", 0.6118, 0.3776, 0.7306], ["O", 0.6051, 0.2143, 0.7185], ["O", 0.1144, 0.9434, 0.6], ["O", 0.8143, 0.4156, 0.659], ["O", 0.8323, 0.1744, 0.9619], ["O", 0.8146, 0.6486, 0.6118], ["O", 0.2243, 0.6691, 0.6505], ["O", 0.2744, 0.7106, 0.9107], ["Ta", 0.6107, 0.9736, 0.8729], ["O", 0.9832, 0.9181, 0.8646], ["O", 0.9709, 0.6776, 0.8456], ["O", 0.8851, 0.0243, 0.9182], ["O", 0.3213, 0.9038, 0.6881], ["O", 0.6575, 0.3343, 0.9632], ["Ba", 0.6304, 0.688, 0.6526], ["O", 0.5755, 0.8416, 0.8471], ["Ba", 0.503, 0.1821, 0.6659], ["Ba", 0.3332, 0.6111, 0.8352], ["Ta", 0.2963, 0.8245, 0.94], ["O", 0.1754, 0.3282, 0.9637], ["O", 0.8054, 0.4607, 0.9203], ["O", 0.0401, 0.1921, 0.8125], ["Ba", 0.4757, 0.1704, 0.9136], ["O", 0.4989, 0.7727, 0.6846], ["O", 0.4478, 0.715, 0.7877], ["O", 0.4458, 0.3321, 0.7132], ["Ta", 0.7618, 0.463, 0.6277], ["Ta", 0.2141, 0.2281, 0.7976], ["O", 0.781, 0.1172, 0.8605], ["O", 0.1949, 0.3441, 0.6101], ["O", 0.1416, 0.7914, 0.9627], ["Ta", 0.0213, 0.3816, 0.805], ["O", 0.6072, 0.002, 0.7682], ["Ba", 0.2215, 0.9133, 0.8502], ["Ba", 0.3348, 0.5298, 0.9241], ["O", 0.6632, 0.0764, 0.6623], ["O", 0.6618, 0.5636, 0.8367], ["Ba", 0.8763, 0.4177, 0.8653], ["Ta", 0.8728, 0.3435, 0.9356], ["Ba", 0.5527, 0.225, 0.8143], ["Ta", 0.7335, 0.0091, 0.9351], ["Ta", 0.5807, 0.497, 0.8722], ["O", 0.576, 0.4288, 0.6416], ["Ta", 0.3154, 0.733, 0.6834], ["Ta", 0.3674, 0.3737, 0.6276], ["Ba", 0.6063, 0.6039, 0.7859], ["O", 0.8539, 0.7127, 0.6771], ["Ta", 0.6716, 0.4924, 0.9453], ["O", 0.315, 0.3966, 0.6614], ["Ba", 0.7755, 0.0131, 0.8085], ["O", 0.6654, 0.8525, 0.6111], ["O", 0.6884, 0.8755, 0.9629], ["O", 0.5231, 0.4973, 0.9643], ["O", 0.1101, 0.0121, 0.6802], ["O", 0.9897, 0.1906, 0.6942], ["O", 0.9563, 0.5066, 0.6114], ["O", 0.2091, 0.1772, 0.7616], ["O", 0.9754, 0.4625, 0.9643], ["O", 0.9954, 0.7838, 0.7346], ["O", 0.3537, 0.2052, 0.614], ["Ba", 0.2425, 0.0106, 0.7285], ["O", 0.0624, 0.3542, 0.7686], ["O", 0.2095, 0.1963, 0.9136], ["O", 0.8147, 0.6575, 0.9613], ["O", 0.8289, 0.8914, 0.7112], ["O", 0.8468, 0.1752, 0.6105], ["O", 0.2755, 0.1329, 0.8196], ["O", 0.7166, 0.1671, 0.9181], ["O", 0.4788, 0.0271, 0.8693], ["O", 0.004, 0.3665, 0.9108], ["O", 0.3374, 0.1776, 0.964], ["O", 0.4751, 0.5401, 0.6071], ["O", 0.8263, 0.8149, 0.8141], ["Ba", 0.0604, 0.589, 0.7486], ["Ta", 0.9452, 0.0142, 0.6836], ["O", 0.5781, 0.3289, 0.8671], ["O", 0.6669, 0.3046, 0.6065], ["O", 0.7518, 0.6723, 0.8832], ["O", 0.2517, 0.9386, 0.917], ["Ta", 0.1791, 0.1725, 0.9499], ["Ba", 0.6554, 0.0117, 0.7147], ["Ba", 0.0739, 0.8048, 0.6451], ["O", 0.5408, 0.0098, 0.6107], ["O", 0.027, 0.0063, 0.9634], ["O", 0.6533, 0.6057, 0.7327], ["O", 0.3271, 0.6849, 0.9627], ["Ba", 0.9732, 0.8319, 0.9195], ["O", 0.1056, 0.5734, 0.8009], ["O", 0.3026, 0.8354, 0.7513], ["O", 0.8295, 0.305, 0.8108], ["Ta", 0.8311, 0.6966, 0.7151], ["Ta", 0.7006, 0.0257, 0.6289], ["Ta", 0.8527, 0.7487, 0.8474], ["O", 0.8391, 0.9769, 0.6515], ["O", 0.8101, 0.5102, 0.7197], ["O", 0.5624, 0.4632, 0.9136], ["O", 0.3436, 0.414, 0.8027]]}, "structure_after_r2scan": {"lattice_angstrom": [[9.567, 5.524, 0.0], [-9.567, 5.524, 0.0], [0.0, 0.0, 49.014]], "sites_fractional": [["Ga", 0.9928, 0.5011, 0.5743], ["Ga", 0.1604, 0.8477, 0.5721], ["Ga", 0.0134, 0.9909, 0.573], ["Ga", 0.1673, 0.3331, 0.5729], ["Ga", 0.3327, 0.6675, 0.567], ["Ga", 0.3305, 0.1647, 0.5766], ["Ga", 0.5001, 0.5071, 0.5707], ["Ga", 0.6701, 0.8345, 0.5742], ["Ga", 0.5065, 0.0018, 0.5741], ["Ga", 0.6628, 0.3256, 0.5701], ["Ga", 0.8291, 0.6632, 0.5728], ["Ga", 0.8397, 0.1695, 0.5722], ["N", 0.1652, 0.6736, 0.5621], ["N", 0.3404, 0.0048, 0.561], ["N", 0.1688, 0.1669, 0.56], ["N", 0.3294, 0.5004, 0.5577], ["N", 0.502, 0.8334, 0.5598], ["N", 0.4969, 0.3344, 0.5601], ["N", 0.6676, 0.6705, 0.5593], ["N", 0.8428, 0.0002, 0.5612], ["N", 0.6702, 0.1622, 0.5583], ["N", 0.8284, 0.4974, 0.5587], ["N", 0.9888, 0.821, 0.5563], ["N", 0.0036, 0.3395, 0.5602], ["Ga", 0.1644, 0.6675, 0.5199], ["Ga", 0.3354, 0.0021, 0.5205], ["Ga", 0.1674, 0.1665, 0.5202], ["Ga", 0.3325, 0.4986, 0.5184], ["Ga", 0.5022, 0.8352, 0.5194], ["Ga", 0.4987, 0.3327, 0.5201], ["Ga", 0.668, 0.668, 0.5196], ["Ga", 0.8355, 0.9999, 0.5206], ["Ga", 0.6673, 0.1659, 0.5192], ["Ga", 0.8328, 0.5005, 0.5195], ["Ga", 0.9977, 0.8317, 0.5182], ["Ga", 0.0006, 0.3343, 0.5201], ["N", 0.0, 0.5, 0.5064], ["N", 0.1667, 0.8333, 0.5064], ["N", 0.0, 0.0, 0.5064], ["N", 0.1667, 0.3333, 0.5064], ["N", 0.3333, 0.6667, 0.5064], ["N", 0.3333, 0.1667, 0.5064], ["N", 0.5, 0.5, 0.5064], ["N", 0.6667, 0.8333, 0.5064], ["N", 0.5, 0.0, 0.5064], ["N", 0.6667, 0.3333, 0.5064], ["N", 0.8333, 0.6667, 0.5064], ["N", 0.8333, 0.1667, 0.5064], ["Ga", 0.0, 0.5, 0.4665], ["Ga", 0.1667, 0.8333, 0.4665], ["Ga", 0.0, 0.0, 0.4665], ["Ga", 0.1667, 0.3333, 0.4665], ["Ga", 0.3333, 0.6667, 0.4665], ["Ga", 0.3333, 0.1667, 0.4665], ["Ga", 0.5, 0.5, 0.4665], ["Ga", 0.6667, 0.8333, 0.4665], ["Ga", 0.5, 0.0, 0.4665], ["Ga", 0.6667, 0.3333, 0.4665], ["Ga", 0.8333, 0.6667, 0.4665], ["Ga", 0.8333, 0.1667, 0.4665], ["N", 0.1667, 0.6667, 0.4534], ["N", 0.3333, 1.0, 0.4534], ["N", 0.1667, 0.1667, 0.4534], ["N", 0.3333, 0.5, 0.4534], ["N", 0.5, 0.8333, 0.4534], ["N", 0.5, 0.3333, 0.4534], ["N", 0.6667, 0.6667, 0.4534], ["N", 0.8333, 1.0, 0.4534], ["N", 0.6667, 0.1667, 0.4534], ["N", 0.8333, 0.5, 0.4534], ["N", 0.0, 0.8333, 0.4534], ["N", 1.0, 0.3333, 0.4534], ["Ga", 0.1667, 0.6667, 0.4135], ["Ga", 0.3333, 1.0, 0.4135], ["Ga", 0.1667, 0.1667, 0.4135], ["Ga", 0.3333, 0.5, 0.4135], ["Ga", 0.5, 0.8333, 0.4135], ["Ga", 0.5, 0.3333, 0.4135], ["Ga", 0.6667, 0.6667, 0.4135], ["Ga", 0.8333, 1.0, 0.4135], ["Ga", 0.6667, 0.1667, 0.4135], ["Ga", 0.8333, 0.5, 0.4135], ["Ga", 0.0, 0.8333, 0.4135], ["Ga", 1.0, 0.3333, 0.4135], ["N", 0.0, 0.5, 0.4004], ["N", 0.1667, 0.8333, 0.4004], ["N", 0.0, 0.0, 0.4004], ["N", 0.1667, 0.3333, 0.4004], ["N", 0.3333, 0.6667, 0.4004], ["N", 0.3333, 0.1667, 0.4004], ["N", 0.5, 0.5, 0.4004], ["N", 0.6667, 0.8333, 0.4004], ["N", 0.5, 0.0, 0.4004], ["N", 0.6667, 0.3333, 0.4004], ["N", 0.8333, 0.6667, 0.4004], ["N", 0.8333, 0.1667, 0.4004], ["Ga", 0.0, 0.5, 0.3605], ["Ga", 0.1667, 0.8333, 0.3605], ["Ga", 0.0, 0.0, 0.3605], ["Ga", 0.1667, 0.3333, 0.3605], ["Ga", 0.3333, 0.6667, 0.3605], ["Ga", 0.3333, 0.1667, 0.3605], ["Ga", 0.5, 0.5, 0.3605], ["Ga", 0.6667, 0.8333, 0.3605], ["Ga", 0.5, 0.0, 0.3605], ["Ga", 0.6667, 0.3333, 0.3605], ["Ga", 0.8333, 0.6667, 0.3605], ["Ga", 0.8333, 0.1667, 0.3605], ["N", 0.1667, 0.6667, 0.3474], ["N", 0.3333, 1.0, 0.3474], ["N", 0.1667, 0.1667, 0.3474], ["N", 0.3333, 0.5, 0.3474], ["N", 0.5, 0.8333, 0.3474], ["N", 0.5, 0.3333, 0.3474], ["N", 0.6667, 0.6667, 0.3474], ["N", 0.8333, 1.0, 0.3474], ["N", 0.6667, 0.1667, 0.3474], ["N", 0.8333, 0.5, 0.3474], ["N", 0.0, 0.8333, 0.3474], ["N", 1.0, 0.3333, 0.3474], ["H", 0.3333, 1.0, 0.3266], ["H", 0.1667, 0.1667, 0.3266], ["H", 0.3333, 0.5, 0.3266], ["H", 0.5, 0.8333, 0.3266], ["H", 0.6667, 0.6667, 0.3266], ["H", 0.6667, 0.1667, 0.3266], ["H", 0.8333, 0.5, 0.3266], ["H", 0.0, 0.8333, 0.3266], ["H", 1.0, 0.3333, 0.3266], ["Ga", 0.9998, 0.4994, 0.0001], ["Ga", 0.162, 0.8266, 0.9998], ["Ga", 0.0001, 0.9986, 0.0008], ["Ga", 0.1678, 0.3372, 0.0018], ["Ga", 0.3334, 0.6697, 0.9993], ["Ga", 0.3379, 0.167, 0.0019], ["Ga", 0.5016, 0.5009, 0.0012], ["Ga", 0.6668, 0.8365, 0.9992], ["Ga", 0.4968, 0.9955, 0.9962], ["Ga", 0.6658, 0.3313, 0.0011], ["Ga", 0.8327, 0.6679, 0.9998], ["Ga", 0.8348, 0.168, 0.9994], ["N", 0.1646, 0.6632, 0.0138], ["N", 0.3321, 0.996, 0.0121], ["N", 0.1684, 0.1676, 0.0134], ["N", 0.3357, 0.5032, 0.013], ["N", 0.5012, 0.8358, 0.0127], ["N", 0.5016, 0.3338, 0.0142], ["N", 0.6682, 0.671, 0.0129], ["N", 0.8358, 0.0024, 0.0128], ["N", 0.6636, 0.1625, 0.0118], ["N", 0.8323, 0.5009, 0.013], ["N", 0.9985, 0.8318, 0.013], ["N", 0.9994, 0.3322, 0.0136], ["Ga", 0.1665, 0.6659, 0.0529], ["Ga", 0.3338, 0.9987, 0.0523], ["Ga", 0.1668, 0.1667, 0.0532], ["Ga", 0.3339, 0.5013, 0.0529], ["Ga", 0.5002, 0.8342, 0.0522], ["Ga", 0.5004, 0.3337, 0.0535], ["Ga", 0.6674, 0.6681, 0.0527], ["Ga", 0.8334, 0.0004, 0.0526], ["Ga", 0.6654, 0.1649, 0.0522], ["Ga", 0.8335, 0.5005, 0.0528], ["Ga", 0.9999, 0.8328, 0.0529], ["Ga", 0.9994, 0.3331, 0.0531], ["N", 0.0, 0.5, 0.066], ["N", 0.1667, 0.8333, 0.066], ["N", 0.0, 0.0, 0.066], ["N", 0.1667, 0.3333, 0.066], ["N", 0.3333, 0.6667, 0.066], ["N", 0.3333, 0.1667, 0.066], ["N", 0.5, 0.5, 0.066], ["N", 0.6667, 0.8333, 0.066], ["N", 0.5, 0.0, 0.066], ["N", 0.6667, 0.3333, 0.066], ["N", 0.8333, 0.6667, 0.066], ["N", 0.8333, 0.1667, 0.066], ["Ga", 0.0, 0.5, 0.106], ["Ga", 0.1667, 0.8333, 0.106], ["Ga", 0.0, 0.0, 0.106], ["Ga", 0.1667, 0.3333, 0.106], ["Ga", 0.3333, 0.6667, 0.106], ["Ga", 0.3333, 0.1667, 0.106], ["Ga", 0.5, 0.5, 0.106], ["Ga", 0.6667, 0.8333, 0.106], ["Ga", 0.5, 0.0, 0.106], ["Ga", 0.6667, 0.3333, 0.106], ["Ga", 0.8333, 0.6667, 0.106], ["Ga", 0.8333, 0.1667, 0.106], ["N", 0.1667, 0.6667, 0.119], ["N", 0.3333, 1.0, 0.119], ["N", 0.1667, 0.1667, 0.119], ["N", 0.3333, 0.5, 0.119], ["N", 0.5, 0.8333, 0.119], ["N", 0.5, 0.3333, 0.119], ["N", 0.6667, 0.6667, 0.119], ["N", 0.8333, 1.0, 0.119], ["N", 0.6667, 0.1667, 0.119], ["N", 0.8333, 0.5, 0.119], ["N", 0.0, 0.8333, 0.119], ["N", 1.0, 0.3333, 0.119], ["Ga", 0.1667, 0.6667, 0.159], ["Ga", 0.3333, 1.0, 0.159], ["Ga", 0.1667, 0.1667, 0.159], ["Ga", 0.3333, 0.5, 0.159], ["Ga", 0.5, 0.8333, 0.159], ["Ga", 0.5, 0.3333, 0.159], ["Ga", 0.6667, 0.6667, 0.159], ["Ga", 0.8333, 1.0, 0.159], ["Ga", 0.6667, 0.1667, 0.159], ["Ga", 0.8333, 0.5, 0.159], ["Ga", 0.0, 0.8333, 0.159], ["Ga", 1.0, 0.3333, 0.159], ["N", 0.0, 0.5, 0.172], ["N", 0.1667, 0.8333, 0.172], ["N", 0.0, 0.0, 0.172], ["N", 0.1667, 0.3333, 0.172], ["N", 0.3333, 0.6667, 0.172], ["N", 0.3333, 0.1667, 0.172], ["N", 0.5, 0.5, 0.172], ["N", 0.6667, 0.8333, 0.172], ["N", 0.5, 0.0, 0.172], ["N", 0.6667, 0.3333, 0.172], ["N", 0.8333, 0.6667, 0.172], ["N", 0.8333, 0.1667, 0.172], ["Ga", 0.0, 0.5, 0.212], ["Ga", 0.1667, 0.8333, 0.212], ["Ga", 0.0, 0.0, 0.212], ["Ga", 0.1667, 0.3333, 0.212], ["Ga", 0.3333, 0.6667, 0.212], ["Ga", 0.3333, 0.1667, 0.212], ["Ga", 0.5, 0.5, 0.212], ["Ga", 0.6667, 0.8333, 0.212], ["Ga", 0.5, 0.0, 0.212], ["Ga", 0.6667, 0.3333, 0.212], ["Ga", 0.8333, 0.6667, 0.212], ["Ga", 0.8333, 0.1667, 0.212], ["N", 0.1667, 0.6667, 0.225], ["N", 0.3333, 1.0, 0.225], ["N", 0.1667, 0.1667, 0.225], ["N", 0.3333, 0.5, 0.225], ["N", 0.5, 0.8333, 0.225], ["N", 0.5, 0.3333, 0.225], ["N", 0.6667, 0.6667, 0.225], ["N", 0.8333, 1.0, 0.225], ["N", 0.6667, 0.1667, 0.225], ["N", 0.8333, 0.5, 0.225], ["N", 0.0, 0.8333, 0.225], ["N", 1.0, 0.3333, 0.225], ["H", 0.3333, 1.0, 0.2458], ["H", 0.1667, 0.1667, 0.2458], ["H", 0.3333, 0.5, 0.2458], ["H", 0.5, 0.8333, 0.2458], ["H", 0.6667, 0.6667, 0.2458], ["H", 0.6667, 0.1667, 0.2458], ["H", 0.8333, 0.5, 0.2458], ["H", 0.0, 0.8333, 0.2458], ["H", 1.0, 0.3333, 0.2458], ["O", 0.6115, 0.3799, 0.7639], ["O", 0.1036, 0.4304, 0.8445], ["Ba", 0.259, 0.3722, 0.7164], ["Ba", 0.0489, 0.3979, 0.65], ["O", 0.2197, 0.5889, 0.7038], ["Ba", 0.051, 0.1961, 0.8718], ["O", 0.4762, 0.9785, 0.958], ["Ta", 0.4619, 0.8897, 0.7755], ["O", 0.4163, 0.4981, 0.8726], ["O", 0.5872, 0.898, 0.9075], ["O", 0.4169, 0.9683, 0.8043], ["Ta", 0.6426, 0.3954, 0.7268], ["O", 0.6331, 0.2303, 0.7157], ["O", 0.1193, 0.9463, 0.5995], ["O", 0.8272, 0.4402, 0.6591], ["O", 0.8284, 0.1729, 0.9614], ["O", 0.82, 0.6531, 0.6111], ["O", 0.2387, 0.6741, 0.6476], ["O", 0.2675, 0.7139, 0.9115], ["Ta", 0.6182, 0.9968, 0.8729], ["O", 0.9911, 0.9297, 0.8631], ["O", 0.97, 0.6862, 0.8413], ["O", 0.877, 0.0201, 0.9172], ["O", 0.3139, 0.9016, 0.6845], ["O", 0.6604, 0.3368, 0.9628], ["Ba", 0.6452, 0.6921, 0.6528], ["O", 0.5941, 0.8676, 0.8472], ["Ba", 0.5045, 0.1881, 0.665], ["Ba", 0.3695, 0.627, 0.8337], ["Ta", 0.2974, 0.8287, 0.9407], ["O", 0.178, 0.3301, 0.9636], ["O", 0.8068, 0.4618, 0.9197], ["O", 0.0596, 0.2129, 0.8142], ["Ba", 0.4758, 0.1775, 0.9122], ["O", 0.5146, 0.7917, 0.6806], ["O", 0.4877, 0.7455, 0.7871], ["O", 0.4833, 0.3563, 0.7071], ["Ta", 0.7711, 0.4695, 0.6267], ["Ta", 0.224, 0.2576, 0.7913], ["O", 0.7881, 0.1433, 0.8602], ["O", 0.1992, 0.3466, 0.6098], ["O", 0.1404, 0.7905, 0.9631], ["Ta", 0.0501, 0.4008, 0.8069], ["O", 0.6385, 0.0256, 0.7649], ["Ba", 0.2236, 0.9251, 0.84], ["Ba", 0.331, 0.5318, 0.9237], ["O", 0.6749, 0.0964, 0.6612], ["O", 0.6558, 0.5917, 0.8364], ["Ba", 0.8851, 0.4322, 0.865], ["Ta", 0.8717, 0.3428, 0.9352], ["Ba", 0.5537, 0.2483, 0.8113], ["Ta", 0.7271, 0.0058, 0.9348], ["Ta", 0.5893, 0.511, 0.872], ["O", 0.5805, 0.4332, 0.6395], ["Ta", 0.3271, 0.7402, 0.6806], ["Ta", 0.3744, 0.3799, 0.6272], ["Ba", 0.6314, 0.6216, 0.7831], ["O", 0.8876, 0.7575, 0.6776], ["Ta", 0.6751, 0.4963, 0.945], ["O", 0.3219, 0.4041, 0.6609], ["Ba", 0.792, 0.035, 0.8089], ["O", 0.6727, 0.8535, 0.6113], ["O", 0.6855, 0.872, 0.9625], ["O", 0.5255, 0.4981, 0.9642], ["O", 0.1367, 0.0376, 0.6788], ["O", 0.0, 0.1961, 0.6924], ["O", 0.9598, 0.5067, 0.6106], ["O", 0.2322, 0.1996, 0.7557], ["O", 0.9757, 0.4616, 0.9638], ["O", 0.0195, 0.795, 0.737], ["O", 0.3562, 0.2085, 0.6137], ["Ba", 0.2587, 0.0166, 0.7285], ["O", 0.1224, 0.366, 0.7728], ["O", 0.213, 0.2042, 0.9133], ["O", 0.8178, 0.6607, 0.9611], ["O", 0.8655, 0.9165, 0.7146], ["O", 0.8516, 0.1732, 0.6103], ["O", 0.2756, 0.1442, 0.8115], ["O", 0.7139, 0.1678, 0.9172], ["O", 0.4774, 0.0367, 0.8671], ["O", 0.0034, 0.366, 0.9105], ["O", 0.34, 0.1818, 0.9638], ["O", 0.4764, 0.5465, 0.6065], ["O", 0.8391, 0.8321, 0.8121], ["Ba", 0.0903, 0.6011, 0.748], ["Ta", 0.9624, 0.0195, 0.6833], ["O", 0.5908, 0.3474, 0.8646], ["O", 0.6738, 0.3039, 0.6069], ["O", 0.7672, 0.6791, 0.8825], ["O", 0.2574, 0.9514, 0.9198], ["Ta", 0.1816, 0.1751, 0.9496], ["Ba", 0.6855, 0.0302, 0.7124], ["Ba", 0.098, 0.8216, 0.6453], ["O", 0.5442, 0.007, 0.6107], ["O", 0.0284, 0.0092, 0.9629], ["O", 0.679, 0.6275, 0.73], ["O", 0.3298, 0.688, 0.9629], ["Ba", 0.9793, 0.8372, 0.9186], ["O", 0.1406, 0.5927, 0.7993], ["O", 0.3393, 0.8441, 0.7462], ["O", 0.8588, 0.3303, 0.8084], ["Ta", 0.8608, 0.72, 0.7155], ["Ta", 0.7063, 0.0275, 0.6295], ["Ta", 0.8579, 0.7625, 0.8458], ["O", 0.8383, 0.9789, 0.6532], ["O", 0.8403, 0.5319, 0.7174], ["O", 0.5697, 0.473, 0.9132], ["O", 0.3772, 0.4284, 0.8002]]}, "definitions": "The barrier for holes is the channel's valence edge less the insulator's, and that for electrons is the insulator's conduction edge less the channel's. By our own rule, the glass's valence edge passes over one filled level for every 20 anions, which in oxides usually puts it 0.2 to 0.7 eV under the highest, and with nitrogen can put it further. Its conduction edge passes over up to as many empty levels that are spread over fewer than ten atoms.", "run_times": ["r²SCAN and HSE06 on the channel's crystal (4 atoms): 11 s on 16 vCPUs (Intel Xeon).", "melt, quench and vibrations of the glass with PET-MAD, 6 runs (99 atoms): 1,516 to 2,154 s each on 4 vCPUs (AMD EPYC).", "r²SCAN relaxation of the glass in the DFT code, 6 runs (99 atoms): 281 to 821 s each on 16 vCPUs (AMD EPYC, Intel Xeon).", "levels of the glass in the DFT code, once with HSE06 and twice with dielectric-dependent PBE0, 6 runs (99 atoms): 267 to 786 s each on 16 vCPUs (AMD EPYC, Intel Xeon).", "melt and quench of the insulator on the channel with PET-MAD, 10 runs (276 atoms): 666 to 1,344 s each on 16 vCPUs (AMD EPYC, Intel Xeon).", "r²SCAN relaxation of the stack in the DFT code, 10 runs (366 atoms): 600 to 1,036 s each on 16 vCPUs (AMD EPYC, Intel Xeon)."]}